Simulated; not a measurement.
{"formula": "CaSO4·2H2O", "space_group": "C2/c", "property": "electric field gradients and quadrupole couplings", "method": {"name": "r²SCAN+rVV10", "program": "dft", "known_error": "In our tests on 74 crystals, 83 quadrupole couplings of various elements lay typically 10% from the measured ones, and within 25% four times in five, though small ones can be far off."}, "notes": ["The gradients are for atoms at rest. Vzz is the tensor's principal value of largest size. A coupling is the size of eQVzz/h, for the isotope's tabulated quadrupole moment Q (Stone, IAEA, INDC(NDS)-0833, 2021). A site's number counts its element's sites in the structure's order.", "Our tests had no ²H. Where water or a CH₃, NH₃ or NH₄ group turns, a measured coupling is an average, and can be far smaller.", "The remaining notes are on the crystal's structure and ground state.", "The gap in r²SCAN+rVV10 is typically 20 to 30% too narrow, by our tests."], "caution": "Some of these results are doubtful; see the notes after them.", "values": {"sites": {"Ca": {"Vzz_1e21_V_per_m2": 1.45, "asymmetry": 0.94, "isotope": "43Ca", "quadrupole_coupling_size_MHz": 1.43, "highest_NQR_line_MHz": 0.277}, "H1": {"Vzz_1e21_V_per_m2": 3.62, "asymmetry": 0.14, "isotope": "2H", "quadrupole_coupling_size_MHz": 0.25, "highest_NQR_line_MHz": 0.197}, "H2": {"Vzz_1e21_V_per_m2": 3.75, "asymmetry": 0.14, "isotope": "2H", "quadrupole_coupling_size_MHz": 0.259, "highest_NQR_line_MHz": 0.203}, "S": {"Vzz_1e21_V_per_m2": -0.19, "asymmetry": 0.99, "isotope": "33S", "quadrupole_coupling_size_MHz": 0.319, "highest_NQR_line_MHz": 0.184}, "O1": {"Vzz_1e21_V_per_m2": 13.3, "asymmetry": 0.06, "Vzz_axis": "towards a neighbouring S", "isotope": "17O", "quadrupole_coupling_size_MHz": 8.23, "highest_NQR_line_MHz": 2.47}, "O2": {"Vzz_1e21_V_per_m2": 13.3, "asymmetry": 0.05, "Vzz_axis": "towards a neighbouring S", "isotope": "17O", "quadrupole_coupling_size_MHz": 8.2, "highest_NQR_line_MHz": 2.46}, "O3": {"Vzz_1e21_V_per_m2": -14.6, "asymmetry": 0.75, "Vzz_axis": "at 89° to the line to its nearest atom, an H", "isotope": "17O", "quadrupole_coupling_size_MHz": 9.02, "highest_NQR_line_MHz": 2.49}}}, "structure": {"cell": {"a": 6.224, "b": 15.019, "c": 5.647, "beta": 115.06}, "sites": [["Ca", "4e", 0, 0.1681, 0.25], ["H", "8f", 0.2366, 0.4133, 0.244], ["H", "8f", 0.2492, 0.0024, 0.5886], ["S", "4e", 0, 0.6731, 0.25], ["O", "8f", 0.0866, 0.2712, 0.5929], ["O", "8f", 0.2036, 0.3827, 0.9205], ["O", "8f", 0.2195, 0.0662, 0.5775]], "relaxed_in": "r²SCAN+rVV10", "starting_structure": "a measured one from the Crystallography Open Database"}, "ground_state": {"method": "r²SCAN+rVV10", "program": "dft", "energy_above_hull_meV_per_atom": 2, "magnetic_order": "none"}, "notes_on_the_results": {"notes": ["By Löwdin's projections, O1's p orbital along the axis of Vzz holds 1.45 electrons, and the two across it 1.78 each on average; O2's p orbital along the axis of Vzz holds 1.44 electrons, and the two across it 1.78 each on average; O3's p orbital along the axis of Vzz holds 1.95 electrons, and the two across it 1.57 each on average. These counts move charge from anions to cations, so they compare only between sites with like neighbours, and to about 0.03 electron. In our tests such counts followed large changes of a gradient, but not always those of about 10%.", "Where the asymmetry is near 1, Vzz's sign and axis say little.", "The remaining notes are on the crystal's structure and ground state.", "Learned potentials relaxed some other structures of this formula and put them higher, and DFT didn't calculate them, so one may still be lower."]}, "run_times": {"this_property": ["r²SCAN+rVV10 single point with electric field gradients (24 atoms, 192 k-points): 11 s on 16 vCPUs (AMD EPYC).", "r²SCAN+rVV10 single point (24 atoms, 192 k-points): 13 s on 16 vCPUs (AMD EPYC).", "Together these used 6.4 vCPU-minutes."]}}